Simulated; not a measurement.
{"material": "amorphous Ti₄₈Lu₄₀Zr₁₂ oxide", "nominal_atomic_percent": {"Lu": 14.29, "O": 64.29, "Ti": 17.14, "Zr": 4.29}, "how_its_cells_were_made": "The learned potential PET-MAD-S 1.6 cooled 6 melts of about 98 atoms (starting temperature 3500 to 4400 K) at 77 to 97 K/ps, with its pressure corrected to DFT's, to 45% of their starting temperature, and then to 300 K in a few ps. VASP, in r²SCAN+rVV10 without spin, then relaxed each glass's atoms and volume at 0 K. Springs kept the hot anions from pairing. So fast a quench leaves more disorder than a real glass has, and the composition may really crystallise or unmix.", "cell": "Number 3 of 6. One cell's values scatter about the glass's.", "atoms_in_the_cell": {"Lu": 14, "O": 65, "Ti": 17, "Zr": 5}, "structure": {"method": "A learned potential's quench, last relaxed in r²SCAN+rVV10 by our DFT code.", "cubic_cell_side_angstrom": 10.744, "positions_angstrom": {"Lu": [[6.09, 8.02, 1.11], [3.47, 9.63, 2.56], [6.37, 3.92, 4.3], [0.97, 9.3, 4.82], [5.54, 1.73, 7.74], [7.57, 9.22, 7.74], [9.89, 4.21, 5.26], [6.18, 8.64, 4.6], [9.44, 1.72, 8.13], [4.05, 1.07, 0.12], [9.29, 5.6, 1.63], [4.2, 5.09, 9.61], [0.88, 2.89, 0.07], [3.12, 4.31, 5.63]], "O": [[8.07, 1.84, 3.96], [0.69, 6.47, 1.57], [7.83, 6.31, 8.71], [10.1, 6.31, 10.27], [2.03, 3.16, 1.77], [4.1, 7.9, 7.88], [0.78, 6.38, 8.08], [2.43, 10.73, 4.22], [3.1, 5.58, 0.81], [4.28, 9.5, 0.56], [9.73, 8.81, 5.8], [7.82, 4.07, 2.53], [0.4, 10.74, 8.6], [6.02, 0.76, 9.82], [9.79, 6.36, 6.15], [9.82, 3.75, 0.76], [9.78, 5.7, 3.7], [1.31, 10.04, 1.9], [7.32, 9.05, 9.95], [4.59, 3.25, 0.52], [9.96, 8.84, 0.67], [10.65, 1.28, 1.35], [3.79, 2.17, 8.86], [1.49, 4.64, 9.82], [7.67, 4.73, 5.86], [6.86, 7.68, 6.45], [2.77, 6.75, 9.41], [5.21, 10.46, 3.75], [0.81, 2.55, 8.53], [10.32, 8.31, 3.4], [7.64, 10.25, 4.38], [2.58, 6.44, 5.63], [7.05, 4.25, 10.61], [6.89, 10.02, 1.68], [1.95, 0.95, 10.42], [3.16, 5.23, 3.57], [9.53, 4.13, 8.3], [5.38, 4.62, 2.45], [5.0, 7.16, 10.28], [4.99, 2.72, 5.78], [9.48, 8.45, 8.53], [3.18, 5.04, 7.67], [5.63, 2.16, 3.21], [7.61, 7.33, 3.74], [10.6, 0.35, 4.32], [5.73, 10.29, 7.05], [4.09, 8.59, 5.36], [5.9, 4.8, 8.11], [3.38, 10.04, 8.81], [1.48, 8.48, 6.81], [4.86, 7.8, 2.97], [1.0, 4.17, 6.33], [5.21, 5.59, 5.35], [3.32, 0.57, 6.56], [2.18, 8.02, 3.36], [8.46, 0.19, 6.98], [2.56, 2.61, 4.36], [3.41, 1.04, 2.23], [7.42, 2.63, 8.3], [1.7, 8.37, 10.71], [9.59, 2.22, 6.06], [10.6, 2.94, 3.52], [7.35, 1.69, 1.36], [7.83, 6.89, 0.79], [9.04, 0.58, 10.09]], "Ti": [[9.02, 0.67, 5.21], [1.24, 6.4, 10.53], [0.56, 8.33, 1.86], [4.07, 9.57, 6.94], [7.64, 4.37, 8.9], [8.65, 7.38, 9.95], [6.78, 0.59, 3.09], [3.49, 6.98, 4.09], [6.31, 3.44, 1.35], [3.61, 8.39, 9.87], [6.48, 5.87, 6.63], [9.22, 7.25, 4.5], [7.38, 0.07, 10.74], [3.47, 4.32, 1.94], [0.59, 4.44, 8.09], [10.48, 7.77, 7.16], [2.57, 6.83, 7.45]], "Zr": [[9.2, 2.48, 2.21], [0.21, 10.42, 10.62], [1.37, 1.43, 3.03], [4.05, 1.33, 4.49], [2.17, 0.96, 8.29]]}}, "density": {"method": "The volume that VASP's r²SCAN+rVV10 gave after the learned potential's quench.", "known_error": "It was 4% from the measured density (root mean square) in 45 oxide glasses and dense films.", "g_per_cm3": 6.37}, "thermal_conductivity": {"method": "Calculated by the harmonic theory of Allen and Feldman, in r²SCAN+rVV10 without spin, by our plane-wave PAW DFT code. That relaxed the cell's atoms again at its volume, to 0.003 eV/Å, and found its force constants by perturbation theory, at 500 eV and Γ. They were interpolated to 4×4×4 wavevectors, with the long-ranged forces of the Born charges. A mode's diffusivity sums its couplings to the others by the heat flux, and we gave that sum's delta function a Gaussian's standard deviation of 1.2 meV, which is four spacings of the lower half of the modes. The modes have Bose–Einstein statistics, and the structure is frozen at every temperature. Anharmonicity, the long free paths of sound waves, any electrons' heat and a film's interfaces are left out.", "known_error": "It usually reads low, and it failed its check on films. For about 55 bulk oxide glasses at room temperature, it gave a median 0.8 of the measured value, and 0.65 to 1.1 for eight in ten. About a quarter of those were measured as diffusivities, which we multiplied by our own heat capacities. For 19 oxide and nitride films the median was 0.8 too, but that range was 0.5 to 1.6, and it predicted the changes between one laboratory's films no better than assuming none. In–Zn and In–Ga–Zn oxides read 0.45 to 0.75, and no oxide of Hf or Zr could be checked. Other temperatures are nearly unchecked, and the cold values can be much lower still, as Si₃N₄'s was at 100 K.", "cautions": ["Some of these results are doubtful; see the notes after them."], "at_300_k_w_per_m_k": 0.834, "along_x_y_and_z_at_300_k_w_per_m_k": [0.83, 0.817, 0.853], "by_temperature_w_per_m_k": {"100 K": 0.39, "150 K": 0.552, "200 K": 0.676, "250 K": 0.767, "300 K": 0.834, "400 K": 0.917, "500 K": 0.964, "600 K": 0.992}, "notes_on_the_results": {"cautions": ["In this cell, some interpolated modes away from Γ are imaginary, and are left out."]}}, "dielectric_response": {"method": "Perturbation theory in r²SCAN+rVV10 by our DFT code, on a shifted 2×2×2 mesh, with the ions' part from the harmonic modes at Γ. One soft mode can dominate that part in a cell.", "known_error": "These weren't themselves checked against measurements. In 356 oxide cells both constants were a median 2% above those of a method in VASP, whose static constant erred by about 25% against measured oxides. That one was 1.6 to 1.8 times too high for five of nine films with much La or Zr, and only 0.4 to 0.6 of the four highest measured constants, those of Nb₂O₅, SrTa₂O₆, LaLuO₃ and a bismuth borate.", "electronic_dielectric_constant": 4.69, "static_dielectric_constant": 20.7, "mean_born_charges_e": {"Lu": 3.86, "O": -2.47, "Ti": 4.76, "Zr": 5.08}}, "run_times": ["r²SCAN+rVV10 relaxation, perturbation theory with a field and Allen–Feldman sums in our DFT code (101 atoms): 784 s on 16 vCPUs (AMD EPYC)."]}